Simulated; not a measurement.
{"formula": "Bi2Se2S", "space_group": "Immm", "property": "band gap under pressure", "method": {"name": "r²SCAN+rVV10, from cells of slightly less and more volume with the shape and atoms relaxed, at 0 K", "program": "dft", "known_error": "In our tests of r²SCAN on nine mostly stiff crystals without moments, the gap's dE/d ln V was on average 1.0 eV from the measured one and its dE/dP 7 meV per GPa, though a soft crystal's error per GPa can be many times that."}, "notes": ["The remaining notes are on the crystal's structure and ground state.", "Without spin–orbit coupling, the gap in r²SCAN+rVV10 of a compound of Pb, Bi or Po can be far wider than the real one, as it is in PbTe and Bi₂Te₃.", "With spin–orbit coupling a gap in r²SCAN+rVV10 is usually too narrow, so it needn't be nearer the real one than the gap without."], "caution": "Some of these results are doubtful; see the notes after them.", "structure": {"cell": {"a": 4.053, "b": 5.861, "c": 12.232}, "sites": [["Bi", "4i", 0, 0, 0.1607], ["Se", "4j", 0.5, 0, 0.3312], ["S", "2b", 0, 0.5, 0.5]], "relaxed_in": "r²SCAN+rVV10", "starting_structure": "a calculated one from the Open Quantum Materials Database"}, "values": {"gap_slope_with_pressure_meV_per_GPa": -99.5, "gap_slope_with_log_volume_eV": 3.02, "least_direct_gap_slope_with_log_volume_eV": 2.3, "hydrostatic_bulk_modulus_GPa": 30.3}, "ground_state": {"method": "r²SCAN+rVV10", "program": "dft", "energy_above_hull_meV_per_atom": 77, "band_gap_eV": 0.61, "band_gap_with_spin_orbit_eV": 0.0, "magnetic_order": "none"}, "notes_on_the_results": {"notes": ["With 2% less and more volume (steps of 0.02 in ln V), and the shape and atoms relaxed, the pressure changes by +0.65 and −0.56 GPa, which is a bulk modulus of 30.3 GPa. Each 1% of volume changes a by 0.17%, b by 0.12% and c by 0.71%.", "The r²SCAN+rVV10 gap changes by −62 meV when squeezed and by +58 meV when stretched, so dE/d ln V is 3.02 eV and dE/dP is −99.5 meV per GPa.", "The least direct gap changes by −43 meV when squeezed and by +49 meV when stretched, so its dE/d ln V is 2.30 eV and its dE/dP is −75.9 meV per GPa.", "Spin–orbit coupling closes the gap in r²SCAN+rVV10, so these values, which leave it out, may be far off.", "The remaining notes are on the crystal's structure and ground state.", "The crystal's relaxation began in space group Pnnm with 10 atoms in the primitive cell, and ended within 0.03 Å of the higher symmetry of space group Immm.", "The crystal lies 77 meV per atom above another structure of this formula, one built by analogy with a form of Bi₂Te₂S, in space group R-3m."]}, "run_times": {"this_property": ["r²SCAN+rVV10 relaxation in a fixed cell, 6 runs (5 atoms, 243 k-points): from 4 s (1 step) to 11 s (4 steps) on 16 vCPUs, summing to 38 s.", "r²SCAN+rVV10 single point with band energies, 3 runs (5 atoms): from 6 s (160 k-points, bands at 33 k-points) to 6 s (64 k-points, bands at 61 k-points) on 4 vCPUs (AMD EPYC), summing to 18 s.", "Together these used 11 vCPU-minutes."]}}